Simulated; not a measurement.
{"formula": "La2SeS", "space_group": "R-3m", "property": "orbital make-up of the electronic states", "method": {"name": "r²SCAN+rVV10, with Löwdin's projections of the states", "program": "our DFT code", "known_error": "In our tests on 61 crystals, our DFT code and VASP agreed within 0.05 eV on a centre and 1 point on a share nine times in ten, but another choice of orbitals often changes a share by 10 to 60% of itself, and typically moves a centre by 0.1 eV, or by 0.3 for an early metal's d and 0.7 for a metal's p."}, "notes": ["Our DFT code projects the states on free atoms' orbitals, made orthogonal by Löwdin's method, and our own script averages over energy, so counts and shares are approximate.", "A shell's centre is the mean energy of the middle 80% of its filled states, over all its element's atoms, and its marks are the means around their 10% and 90% points. Its count includes its share of the bonds, so a formally empty shell has one too.", "Energies are from the Fermi level, and states are counted down to −12 eV, or −17 for La 5d, Se 4p and S 3p. A shell may have gaps between its marks, so its centre is a mean and needn't be a level. Weight in a distant band can pull a mark far out, and the centre too.", "Densities of states are of both spins, and are converged to about 5%, except beside narrow peaks and in dips. Those at the Fermi level are averaged over about 0.1 eV, so beside a steep edge they take in its tail.", "The rest of the states lies in shells that aren't named, such as most elements' outer s, or in no orbital, as between the atoms. Most metals' empty p shells aren't projected on, so their neighbours' counts and shares take in part of that weight.", "The d shell of La is wide enough to take in part of the neighbours' states, so its weight in the filled states and at the Fermi level can be too high.", "The f shell of La is empty in the free atom, so its count is mixed in from other states, and its weight in the filled states and at the Fermi level depends much on the projection.", "These states are calculated without spin–orbit coupling, which would split Se 4p."], "structure": {"cell": {"a": 4.212, "c": 20.83}, "sites": [["La", "6c", 0, 0, 0.2437], ["Se", "3a", 0, 0, 0], ["S", "3b", 0, 0, 0.5]], "relaxed_in": "r²SCAN+rVV10", "starting_structure": "a calculated one from the Alexandria database"}, "values": {"filled_shells": {"La 5d": {"electrons_per_atom": 2.1, "centre_eV": null, "lower_mark_eV": null, "upper_mark_eV": -0.3}, "La 4f": {"electrons_per_atom": 0.2, "centre_eV": -2.38, "lower_mark_eV": -4.9, "upper_mark_eV": -0.1}, "Se 4p": {"electrons_per_atom": 4.5, "centre_eV": -4.28, "lower_mark_eV": -5.3, "upper_mark_eV": -3.7}, "S 3p": {"electrons_per_atom": 4.4, "centre_eV": -4.76, "lower_mark_eV": -5.5, "upper_mark_eV": -3.9}}, "states_at_the_fermi_level_per_eV_per_atom": 0.49, "mean_states_per_eV_per_atom_in_ranges_from_the_fermi_level": {"−1.5 to 0 eV": 0.32, "−0.3 to 0 eV": 0.46, "0 to 0.3 eV": 0.51, "0 to 1.5 eV": 0.98}, "shares_at_the_fermi_level_percent": {"La 5d": 72, "La 4f": 17, "Se 4p": 3, "S 3p": 2, "the rest": 6}, "states_at_the_fermi_level_per_eV_per_atom_of_its_element": {"La 5d": 0.69, "La 4f": 0.17, "Se 4p": 0.06, "S 3p": 0.046}}, "ground_state": {"method": "r²SCAN+rVV10", "program": "our DFT code", "energy_above_hull_meV_per_atom": 0, "magnetic_order": "none"}, "notes_on_the_results": {"notes": ["Part of La 5d lies far down, among the s bands, which pull its lower mark down to −9.4 eV, and can pull its centre too, which comes out at −3.33 eV, so neither is given as a value.", "Within 1.5 eV of the Fermi level the density of states, per eV and atom and averaged over about 0.1 eV, is highest (3.41) at the upper end of that range. Within 1.5 eV of the Fermi level it is lowest (0.12) at the lower end of that range."]}, "run_times": {"this_property": ["Our DFT code, r²SCAN+rVV10 single point with density of states (4 atoms, 10×10×10 k-mesh, 18×18×18 k-mesh for the density of states): 20 s on 16 vCPUs (AMD EPYC)."]}}